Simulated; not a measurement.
{"formula": "GdAgGe", "space_group": "P-62m", "property": "sound speeds, the Debye temperature, and rough estimates of the thermal conductivity", "method": {"name": "Christoffel's equation for sound, starting from the crystal as relaxed in r²SCAN", "program": "VASP 6.6.1", "run_in": "r²SCAN", "by_quantity": ["Debye temperature, longitudinal speed of sound, transverse speed of sound: r²SCAN, from the elastic constants"], "in_general": "The elastic constants, from strained cells in the ground state's own method, give the speeds and the Debye temperature. Cahill's model gives the conductivity of a glass, and Slack's formula a rough one for the crystal, with no scattering calculated and the anharmonicity guessed from Poisson's ratio. In our test on 51 measured crystals, with r²SCAN's elastic constants, Slack's was typically off by a factor of 2.6, either way. The ground state's own program gives the stresses. Our own scripts fit the elastic constants to them, and apply the published formulas."}, "values": {"longitudinal_sound_speed_of_a_polycrystal_in_km/s": 4.2, "shear_sound_speed_of_a_polycrystal_in_km/s": 2.44, "Debye_mean_of_the_sound_speeds_in_km/s": 2.7, "highest_sound_speed_in_any_direction_in_km/s": 4.35, "lowest_sound_speed_in_any_direction_in_km/s": 2.24, "acoustic_impedance_of_a_polycrystal_in_MRayl": 37.3, "Debye_temperature_from_the_elastic_constants_in_K": 291, "least_lattice_thermal_conductivity_at_300_K_by_Cahill's_model_in_W/(m_K)": 0.62, "lattice_thermal_conductivity_at_300_K_by_Slack's_formula_in_W/(m_K)": null}, "structure": {"cell": {"a": 7.192, "c": 4.24}, "sites": [["Gd", "3f", 0.415, 0, 0], ["Ag", "3g", 0.7501, 0, 0.5], ["Ge", "1a", 0, 0, 0], ["Ge", "2d", "1/3", "2/3", 0.5]], "relaxed_in": "r²SCAN", "starting_structure": "a measured one from the Crystallography Open Database"}, "notes_on_the_results": {"notes": ["Sound, from the elastic constants by VASP's r²SCAN: in a polycrystal 4.20 km/s lengthwise and 2.44 in shear, from a bulk modulus of 86.5 GPa, a shear modulus of 52.6 GPa and a density of 8.86 g/cm³. Its acoustic impedance is 37.3 MRayl.", "The three waves' speeds in km/s are 4.06, 2.67 and 2.34 along a; 4.12, 2.67 and 2.67 along c. Over all directions they range from 2.24 to 4.35.", "Debye temperature: 291 K, from a mean speed of 2.70 km/s, which is over the single crystal's directions and weights the slowest waves most.", "Cahill's model gives 0.62 W/(m K) at 300 K for the conductivity that its lattice would have as a glass, which is roughly the least that it could have.", "In r²SCAN it is a metal, whose electrons carry and scatter heat, so Slack's estimate is left out."]}, "run_times": {"this_calculation": ["The learned potential PET-OMat, finite-difference Hessian to precondition DFT's relaxation, 9 runs (18 atoms): 14 to 19 s each on 4 vCPUs (AMD EPYC), summing to 2.5 min.", "VASP, r²SCAN relaxation in a fixed cell for the elastic constants, 9 runs (18 atoms, 308 k-points, spin-polarised): from 2.6 h (3 steps) to 8.1 h (4 steps) on 32 vCPUs, summing to 41 h.", "Together these used 1315 vCPU-hours."]}}